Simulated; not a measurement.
{"formula": "FeAuO", "space_group": "Cm", "property": "relaxed structure and formation energy", "method": {"name": "r²SCAN", "program": "dft", "known_error": "On oxides and halides in our tests, it missed measured formation enthalpies by 0.07 eV per atom and volumes by 1% on average. Its competing phases and elements may have used any of our builds. Put on one zero, their energies agreed within 0.13 meV per atom in nine of ten, but about one magnetic run in fifty ended in another state."}, "notes": ["The values with spin–orbit coupling rest on a further run, with no atom moved and the spins started along c. All the others leave it out.", "The hull is built from a list of measured and predicted phases of these elements, in the same method. Most of those were relaxed by a learned potential and then loosely by DFT, which in a few left the potential's cell as it was.", "In our tests the cohesive energies of 22 transition metals missed by 0.4 eV per atom on average, and a compound carries its elements' errors in proportion.", "The states at the Fermi level are averaged over about 0.1 eV.", "A label such as Fe1 counts that element's sites, in the structure's order.", "The formation energy is relative to ferromagnetic bcc Fe, fcc Au and O₂ molecules.", "Our list of phases has no other structure of this formula, so none was compared.", "Without a U, r²SCAN can turn an insulating oxide or halide with moments into a metal.", "r²SCAN can give a metal moments that are too large, or that the real one lacks, and can choose the wrong order.", "r²SCAN puts the magnetic metals Cr, Fe and Co too low in energy beside many of their compounds, so this crystal's energy above the hull may be too high."], "caution": "Some of these results are doubtful; see the notes after them.", "values": {"formation_energy_eV_per_atom": -0.754, "energy_above_hull_meV_per_atom": 202, "cohesive_energy_eV_per_atom": 4.4, "band_gap_eV": 0.0, "states_at_fermi_level_per_eV_per_atom": 0.5, "unenhanced_sommerfeld_coefficient_mJ_per_K2_per_mol_of_atoms": 1.18, "density_g_per_cm3": 10.54, "volume_Å3_per_atom": 14.11, "magnetic_order": "ferrimagnetic", "kind_of_order_is_decided_in_this_method": true, "net_moment_μB_per_formula_unit": 1.93, "formation_energy_with_spin_orbit_eV_per_atom": -0.75, "band_gap_with_spin_orbit_eV": 0.0, "states_at_fermi_level_with_spin_orbit_per_eV_per_atom": 0.49, "dimensions_of_bonding": 3, "is_polar": true, "nearest_neighbours_Å": {"Fe–O": 1.82, "Fe–Au": 2.68, "Au–O": 2.86}, "neighbours": {"Fe1 and Fe3": "4 O at 1.82 to 1.89 Å [FeO₄ tetrahedron, angles 104 to 116°]", "Fe2 and Fe4": "3 O at 2.02 to 2.07 Å, 3 Au at 2.68 to 2.74 Å and 2 Fe at 2.84 Å", "Au1 and Au3": "1 O at 2.86 to 2.90 Å and 9 Au at 2.90 to 3.00 Å", "Au2": "3 Fe (2 at 2.71 and 1 at 2.74 Å) and 9 Au at 2.93 to 3.00 Å", "Au4": "3 Fe at 2.68 Å and 9 Au at 2.90 to 3.00 Å", "O1 and O3": "3 Fe at 1.82 to 1.89 Å and 1 Au at 2.86 to 2.90 Å", "O2": "4 Fe (1 at 1.89, 1 at 2.05 and 2 at 2.07 Å) [OFe₄ tetrahedron, angles 92 to 124°]", "O4": "4 Fe (1 at 1.88 and 3 at 2.02 Å)"}, "lowest_mixture_of_other_formulas": [{"formula": "Fe3O4", "space_group": "Fd-3m", "share_of_atoms": 0.583, "formation_energy_eV_per_atom": -1.639, "structure_is_from": "the Materials Project"}, {"formula": "Au", "share_of_atoms": 0.333}, {"formula": "Fe", "share_of_atoms": 0.083}], "energy_above_that_mixture_meV_per_atom": 202}, "structure": {"cell": {"a": 22.045, "b": 2.975, "c": 5.176, "beta": 93.99}, "sites": [["Fe", "2a", 0.0042, 0, 0.4961], ["Fe", "2a", 0.3666, 0, 0.5966], ["Fe", "2a", 0.5, 0, 0], ["Fe", "2a", 0.8668, 0, 0.129], ["Au", "2a", 0.165, 0, 0.2212], ["Au", "2a", 0.2732, 0, 0.9195], ["Au", "2a", 0.6653, 0, 0.7239], ["Au", "2a", 0.7712, 0, 0.4218], ["O", "2a", 0.0351, 0, 0.1788], ["O", "2a", 0.4141, 0, 0.952], ["O", "2a", 0.5333, 0, 0.6869], ["O", "2a", 0.9188, 0, 0.4673]], "relaxed_in": "r²SCAN", "before_relaxation": {"source": "a calculated one from the Alexandria database", "space_group": "Cm", "cell": {"a": 5.197, "b": 3.238, "c": 11.043, "beta": 97.28}, "sites": [["Fe", "2a", 0, 0, 0], ["Fe", "2a", 0.2653, 0, 0.7298], ["Au", "2a", 0.4219, 0, 0.2008], ["Au", "2a", 0.8282, 0, 0.4116], ["O", "2a", 0.3368, 0, 0.9081], ["O", "2a", 0.8996, 0, 0.6694]]}}, "notes_on_the_results": {"notes": ["DFT reaches this structure both by itself and after a learned potential has taken the relaxation's first steps. No distortion of lower symmetry was looked for, except any that an order of spins or orbitals brings, so the crystal may be unstable against one.", "The crystal's relaxation began in space group Cm with 6 atoms in the primitive cell, and didn't keep that symmetry.", "Through their 4 O, Fe1 and Fe3 each share corners with 9 Fe (Fe–O–Fe 104 to 125°). Through their 3 O, Fe2 and Fe4 each share corners with 9 Fe (Fe–O–Fe 89 to 125°). That count leaves out Au."]}, "run_times": {"relaxation_and_ground_state": ["The learned potential PET-OMat, first guess at the structure, which DFT may not use (6 atoms): 8 s on 4 vCPUs (AMD EPYC).", "r²SCAN single point, 14 runs (6 atoms): from 13 s (128 k-points, spin-polarised) to 36 s (512 k-points, spin-polarised, light settings) on 4 vCPUs (AMD EPYC), summing to 5.3 min.", "r²SCAN single point, 28 runs (spin-polarised): from 10 s (6 atoms, 676 k-points, light settings) to 1.9 min (24 atoms, 147 k-points, light settings) on 16 vCPUs, summing to 17 min.", "r²SCAN relaxation, 23 runs (spin-polarised): from 15 s (6 atoms, 200 k-points, 5 steps) to 5.3 min (24 atoms, 256 k-points, 8 steps) on 16 vCPUs (AMD EPYC), summing to 46 min.", "r²SCAN single point with band energies, 2 runs (12 atoms, 560 k-points, bands at 327 k-points, spin-polarised): 97 s to 1.8 min each on 16 vCPUs (AMD EPYC).", "r²SCAN single point with density of states (12 atoms, 150 k-points, 1,200-point k-mesh for the density of states, spin-polarised): 45 s on 16 vCPUs (AMD EPYC).", "r²SCAN+SOC single point with density of states (12 atoms, 150 k-points, 1,200-point k-mesh for the density of states): 5.2 min on 16 vCPUs (AMD EPYC).", "Together these used 20 vCPU-hours."]}}